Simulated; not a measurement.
{"formula": "C7H6S4", "space_group": "P2_1/c", "property": "spin–orbit splittings at the band edges", "method": {"name": "r²SCAN with spin–orbit coupling", "program": "dft", "known_error": "In our tests on 11 semiconductors with no atom heavier than tellurium, r²SCAN's split-off energies were typically 5% under the measured ones (in Carrier and Wei, arXiv:cond-mat/0403409), while its gaps are usually too narrow, and its spin splittings have had only one test against measurement (Sakano et al., arXiv:1205.3005)."}, "notes": ["The bands, and so the gap, were made self-consistent with spin–orbit coupling, with no atom moved.", "The crystal has an inversion, which with time reversal keeps every level twofold, so no band's spins are split.", "Coordinates of k are in the reciprocal axes of the conventional cell.", "The remaining notes are on the crystal's structure and ground state.", "In a crystal of molecules, the gap in r²SCAN+rVV10 was typically 35 to 45% narrower than by G₀W₀ in our tests."], "structure": {"cell": {"a": 8.178, "b": 10.179, "c": 10.143, "beta": 92.33}, "sites": [["C", "4e", 0.0598, 0.0773, 0.29], ["C", "4e", 0.1241, 0.1542, 0.9454], ["C", "4e", 0.1593, 0.0964, 0.4149], ["C", "4e", 0.1868, 0.2127, 0.4809], ["C", "4e", 0.2392, 0.5094, 0.9825], ["C", "4e", 0.325, 0.0262, 0.5968], ["C", "4e", 0.3532, 0.7257, 0.0852], ["H", "4e", 0.0196, 0.127, 1.0038], ["H", "4e", -0.0047, 0.6687, 0.2459], ["H", "4e", -0.0392, 0.4926, 0.8054], ["H", "4e", 0.1349, 0.0366, 0.213], ["H", "4e", 0.2182, 0.0787, -0.0398], ["H", "4e", 0.083, 0.1526, 0.8419], ["S", "4e", 0.2406, 0.675, 0.9458], ["S", "4e", 0.3099, 0.1922, 0.6236], ["S", "4e", 0.4017, 0.6185, 0.6129], ["S", "4e", 0.4149, 0.5977, 0.1897]], "relaxed_in": "r²SCAN+rVV10", "starting_structure": "a measured one from the Crystallography Open Database"}, "values": {"r²SCAN_gap_without_the_coupling_eV": 2.02, "r²SCAN_gap_with_the_coupling_eV": 2.02, "valence_top_at": "near k = (0.5, 0.42, 0)", "conduction_bottom_at": "zone-boundary point k = (0.5, 0, 0)", "valence_spin_splitting_meV": 0, "valence_spin_splitting_coefficient_α_eV_Å": 0, "conduction_spin_splitting_meV": 0, "conduction_spin_splitting_coefficient_α_eV_Å": 0}, "ground_state": {"method": "r²SCAN+rVV10", "program": "dft", "energy_above_hull_meV_per_atom": 159, "magnetic_order": "none"}, "notes_on_the_results": {"notes": ["Without the coupling, neither edge is a threefold level that lies clear of the other bands, so no split-off energy is given.", "The remaining notes are on the crystal's structure and ground state.", "Its volume ends 7% smaller than in the measured structure from which it began. The calculation leaves out thermal and zero-point expansion."]}, "run_times": {"this_property": ["r²SCAN single point, 2 runs (68 atoms): 7 s (12 k-points) and 39 s (54 k-points) on 16 vCPUs (Intel Xeon).", "r²SCAN single point with band energies, 3 runs (68 atoms, 12 k-points): from 34 s (bands at 24 k-points) to 57 s (bands at 64 k-points) on 16 vCPUs (Intel Xeon), summing to 2.4 min.", "r²SCAN+SOC single point with band energies (68 atoms, 12 k-points, with a search for the band edges over many further k-points): 21 s on 16 vCPUs (AMD EPYC).", "Together these used 56 vCPU-minutes."]}}